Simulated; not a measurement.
{"formula": "ZrTeSeS", "space_group": "P2_1/m", "property": "band gap", "method": {"name": "HSE06, without phonons or spin–orbit coupling, but for the values that name the coupling", "program": "dft", "known_error": "In our tests on 27 semiconductors to which it gave under 1 eV, HSE06 missed the measured gap by 0.2 eV on average."}, "notes": ["HSE06's band edges were sought on its k-mesh, at points where the ground state's bands lie at or near their edges, and where its own levels pointed to a narrower gap. So a place that symmetry doesn't fix is usually taken from those bands, and is only rough.", "The change that spin–orbit coupling makes to the gap is from HSE06 made self-consistent with it.", "Coordinates of k are in the reciprocal axes of the conventional cell."], "caution": "The crystal's structure or ground state is in some doubt; see the notes after the results.", "structure": {"cell": {"a": 5.348, "b": 3.793, "c": 10.307, "beta": 110.14}, "sites": [["Zr", "2e", 0.1514, 0.25, 0.3605], ["Te", "2e", 0.2103, 0.25, 0.8473], ["Se", "2e", 0.7045, 0.25, 0.7935], ["S", "2e", 0.725, 0.25, 0.455]], "relaxed_in": "r²SCAN+rVV10", "starting_structure": "a calculated one from the Open Quantum Materials Database"}, "values": {"band_gap_eV": 0.23, "gap_type": "indirect", "valence_top_at": "near k = (0.14, 0, −0.1)", "conduction_bottom_at": "zone-boundary point k = (0.5, 0, 0)", "least_direct_gap_eV": 0.52, "least_direct_gap_at": "near k = (0.5, 0, −0.23)", "band_gap_with_spin_orbit_eV": 0.27, "least_direct_gap_with_spin_orbit_eV": 0.57}, "ground_state": {"method": "r²SCAN+rVV10", "program": "dft", "energy_above_hull_meV_per_atom": 53, "band_gap_eV": 0.0, "band_gap_with_spin_orbit_eV": 0.0, "magnetic_order": "none"}, "notes_on_the_results": {"notes": ["The remaining notes are on the crystal's structure and ground state.", "The crystal's relaxation moved far from the starting structure.", "The ground state's bands, in r²SCAN+rVV10, touch or overlap only slightly, and that functional can close a real gap."]}, "run_times": {"this_property": ["HSE06 single point with band energies, 4 runs (8 atoms): from 18 s (50 k-points, bands at 5 k-points) to 19 s (50 k-points, bands at 9 k-points) on 16 vCPUs (AMD EPYC), summing to 74 s.", "HSE06 single point with band energies, 2 runs (8 atoms, 80 k-points): 29 s (bands at 10 k-points) and 30 s (bands at 11 k-points) on 16 vCPUs (AMD EPYC).", "HSE06+SOC single point with band energies, 3 runs (8 atoms, 50 k-points): from 1.9 min (bands at 3 k-points) to 2.5 min (bands at 10 k-points) on 16 vCPUs (AMD EPYC), summing to 6.8 min.", "Together these used 2.4 vCPU-hours."]}}